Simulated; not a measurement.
{"formula": "InGa7N8", "space_group": "Cm", "property": "phonon spectrum", "method": {"name": "harmonic phonons by finite displacements in r²SCAN", "program": "The DFT code for the forces and phonopy 4.13 for the interpolation, with our own scripts for the force constants and sums", "known_error": "In our tests of r²SCAN on insulators without moments, the highest optical frequency at Γ, without any longitudinal shift, was typically 1.3% from the measured one (91 crystals) and the entropy at 298 K 1.2% (62), with nine in ten within about 6 and 4%, but one soft polar mode was 30% too low."}, "notes": ["The force constants are from frozen waves at 6 distinct wavevectors, on a superlattice that is at least 12 Å across.", "The LO–TO splitting is from Born charges and ε∞ found by perturbation theory with r²SCAN.", "The optical frequencies at Γ are without the shift of the longitudinal modes.", "The sums over the modes are given whether or not the crystal survives to each temperature, and leave out anharmonicity and thermal expansion.", "An instability between the calculated wavevectors could be missed, as could a weak one to a uniform strain.", "The Debye temperature is that of a Debye spectrum with the same mean frequency, and can lie far from the usual one, which rests on the sound waves.", "The dispersion's lines are in the reciprocal axes of the conventional cell, and run from Γ up to the wave that doubles the primitive cell. A point with * is interpolated, which is least sure for the lowest branches, and can make a real mode imaginary. At ζ = 0 the longitudinal modes have their shift for that direction.", "Wavevectors q are in the reciprocal axes of the conventional cell.", "The remaining notes are on the crystal's structure and ground state.", "The gap in r²SCAN is typically 20 to 30% too narrow, by our tests."], "structure": {"cell": {"a": 10.509, "b": 6.455, "c": 7.669, "beta": 133.15}, "sites": [["In", "2a", 0, 0, 0], ["Ga", "2a", 0.0865, 0, 0.6668], ["Ga", "2a", 0.501, 0, 0.0054], ["Ga", "2a", 0.578, 0, 0.6665], ["Ga", "4b", 0.2498, 0.2524, 0.5026], ["Ga", "4b", 0.3363, 0.2496, 0.1729], ["N", "2a", 0.2018, 0, 0.0009], ["N", "2a", 0.2747, 0, 0.6686], ["N", "2a", 0.69, 0, 0.0039], ["N", "2a", 0.7544, 0, 0.6489], ["N", "4b", 0.0246, 0.2636, 0.1807], ["N", "4b", 0.4376, 0.2522, 0.5038]], "relaxed_in": "r²SCAN", "starting_structure": "an ordered model of a disordered alloy, made by putting other elements into a structure from the Materials Project or the Crystallography Open Database and relaxing it with the learned potential PET-OMat"}, "values": {"has_imaginary_modes": false, "highest_frequency_cm-1": 725, "optical_frequencies_at_gamma_cm-1": [116, 121, 133, 137, 155, 163, 169, 169, 172, 173, 174, 178, 190, 226, 293, 304, 319, 323, 324, 328, 330, 514, 525, 526, 540, 547, 551, 560, 562, 567, 582, 584, 588, 590, 598, 600, 605, 633, 654, 664, 668, 680, 685, 688, 694], "highest_longitudinal_frequency_at_gamma_cm-1": 725, "frequencies_at_zone_boundary_cm-1": {"q = (0, 0, 1/2)": [90, 99, 105, 111, 136, 146, 150, 161, 169, 173, 179, 202, 208, 209, 213, 214, 223, 227, 285, 296, 301, 302, 305, 310, 523, 534, 537, 538, 557, 560, 565, 566, 581, 589, 598, 610, 616, 621, 640, 641, 655, 664, 669, 672, 673, 684, 696, 721], "q = (1, 0, 1/2)": [90, 92, 106, 106, 127, 132, 138, 158, 165, 173, 174, 181, 185, 193, 218, 224, 231, 234, 291, 296, 303, 304, 325, 328, 524, 525, 540, 542, 548, 555, 562, 563, 580, 583, 592, 594, 594, 605, 625, 640, 653, 654, 668, 685, 686, 686, 695, 713], "q = (1/2, 1/2, 0)": [102, 105, 121, 123, 142, 153, 155, 167, 167, 187, 197, 202, 207, 211, 217, 222, 226, 230, 278, 282, 285, 290, 298, 302, 532, 537, 547, 551, 556, 567, 569, 584, 585, 590, 598, 603, 608, 621, 632, 635, 650, 663, 673, 676, 677, 688, 704, 708], "q = (1/2, 1/2, 1/2)": [104, 107, 120, 124, 142, 150, 155, 167, 169, 188, 196, 201, 208, 212, 218, 222, 224, 233, 278, 281, 284, 292, 296, 302, 534, 537, 543, 551, 561, 563, 565, 578, 587, 588, 600, 610, 614, 622, 634, 637, 651, 659, 664, 677, 683, 691, 696, 709], "q = (1, 0, 0)": [117, 134, 147, 148, 148, 150, 167, 170, 172, 176, 179, 185, 216, 223, 226, 230, 254, 258, 260, 261, 265, 275, 285, 285, 542, 544, 548, 557, 570, 573, 577, 581, 583, 587, 598, 607, 610, 625, 626, 641, 644, 654, 674, 676, 686, 692, 696, 705]}, "dispersion_cm-1": {"(ζ, 0, 0)": {"ζ = 0": [0, 0, 0, 116, 121, 133, 137, 155, 163, 169, 169, 172, 173, 174, 178, 190, 226, 293, 304, 319, 323, 324, 328, 330, 522, 525, 540, 544, 551, 560, 562, 565, 577, 584, 587, 590, 598, 600, 605, 633, 655, 664, 668, 680, 683, 685, 691, 723], "ζ = 1/2*": [80, 91, 125, 125, 141, 142, 153, 157, 158, 168, 172, 179, 189, 196, 200, 212, 212, 284, 289, 297, 298, 307, 310, 313, 530, 536, 543, 544, 556, 563, 564, 575, 579, 581, 594, 596, 608, 608, 622, 631, 659, 662, 669, 679, 683, 687, 694, 716], "ζ = 1": [117, 134, 147, 148, 148, 150, 167, 170, 172, 176, 179, 185, 216, 223, 226, 230, 254, 258, 260, 261, 265, 275, 285, 285, 542, 544, 548, 557, 570, 573, 577, 581, 583, 587, 598, 607, 610, 625, 626, 641, 644, 654, 674, 676, 686, 692, 696, 705]}, "(0, ζ, 0)": {"ζ = 0": [0, 0, 0, 116, 121, 133, 137, 155, 163, 169, 169, 172, 173, 174, 178, 190, 226, 293, 304, 319, 323, 324, 328, 330, 514, 526, 537, 547, 547, 560, 560, 567, 582, 582, 588, 591, 597, 600, 605, 633, 655, 664, 666, 680, 684, 688, 694, 718], "ζ = 1/2*": [90, 99, 134, 141, 148, 164, 164, 169, 178, 181, 184, 185, 193, 194, 207, 214, 232, 272, 279, 283, 284, 286, 292, 298, 533, 541, 553, 557, 562, 568, 576, 582, 587, 592, 598, 602, 609, 615, 621, 630, 652, 666, 674, 678, 683, 689, 695, 709], "ζ = 1": [117, 134, 147, 148, 148, 150, 167, 170, 172, 176, 179, 185, 216, 223, 226, 230, 254, 258, 260, 261, 265, 275, 285, 285, 542, 544, 548, 557, 570, 573, 577, 581, 583, 587, 598, 607, 610, 625, 626, 641, 644, 654, 674, 676, 686, 692, 696, 705]}, "(0, 0, ζ)": {"ζ = 0": [0, 0, 0, 116, 121, 133, 137, 155, 163, 169, 169, 172, 173, 174, 178, 190, 226, 293, 304, 319, 323, 324, 328, 330, 514, 525, 540, 540, 551, 560, 562, 566, 578, 584, 587, 590, 598, 600, 605, 633, 655, 664, 668, 677, 685, 686, 692, 724], "ζ = 1/4*": [55, 56, 106, 117, 127, 139, 145, 158, 162, 163, 168, 182, 184, 192, 193, 196, 234, 268, 295, 309, 314, 314, 318, 321, 517, 529, 540, 548, 555, 556, 564, 569, 578, 580, 595, 596, 606, 607, 622, 639, 657, 662, 668, 678, 681, 685, 694, 722], "ζ = 1/2": [90, 99, 105, 111, 136, 146, 150, 161, 169, 173, 179, 202, 208, 209, 213, 214, 223, 227, 285, 296, 301, 302, 305, 310, 523, 534, 537, 538, 557, 560, 565, 566, 581, 589, 598, 610, 616, 621, 640, 641, 655, 664, 669, 672, 673, 684, 696, 721]}}, "density_of_states": {"bin_width_cm-1": 40, "percent_of_modes": [0, 1, 4, 10, 12, 8, 4, 10, 0, 0, 0, 0, 0, 10, 13, 9, 9, 8, 0]}, "mean_frequency_cm-1": 407, "mean_frequency_by_element_cm-1": {"In": 179, "Ga": 237, "N": 585}, "debye_temperature_of_the_mean_frequency_K": 781, "widest_gap_cm-1": 184, "branch_groups": [{"branches": 24, "range_cm-1": [0, 330], "kinetic_energy_percent": {"Ga": 81, "In": 12}}, {"branches": 24, "range_cm-1": [514, 725], "kinetic_energy_percent": {"N": 93}}], "zero_point_energy_meV_per_atom": 75.7, "vibrational_free_energy_meV_per_atom": {"50 K": 76, "100 K": 75, "200 K": 67, "298 K": 53, "600 K": -24, "1000 K": -180}, "vibrational_entropy_J_per_K_mol_atoms": {"50 K": 0.7, "100 K": 3.7, "200 K": 10.6, "298 K": 16.9, "600 K": 31.2, "1000 K": 43.2}, "isochoric_heat_capacity_J_per_K_mol_atoms": {"50 K": 2.1, "100 K": 6.8, "200 K": 13.5, "298 K": 17.8, "600 K": 22.6, "1000 K": 24.1}, "isochoric_specific_heat_at_298_K_J_per_g_K": 0.398, "mean_on_site_force_constant_N_per_m": {"In": 314, "Ga": 288, "N": 295}, "rms_displacement_along_one_axis_at_298_K_Å": {"In": 0.063, "Ga": 0.059, "N": 0.064}, "rms_displacement_along_one_axis_at_0_K_Å": {"In": 0.032, "Ga": 0.035, "N": 0.049}, "rms_displacement_by_axis_at_298_K_Å": {"In": {"a": 0.064, "b": 0.062, "c": 0.063}, "Ga": {"a": 0.06, "b": 0.059, "c": 0.06}, "N": {"a": 0.064, "b": 0.064, "c": 0.064}}}, "ground_state": {"method": "r²SCAN", "program": "dft", "energy_above_hull_meV_per_atom": 30, "magnetic_order": "none"}, "notes_on_the_results": {"notes": ["The zone's boundary is listed only where a wave doubles the cell. The softest mode there has 48% of its kinetic energy on Ga, 41% on In and 11% on N, and moves the atoms mostly along b. In moves furthest."]}, "run_times": {"this_property": ["r²SCAN single point (16 atoms, 128 k-points): 27 s on 4 vCPUs (AMD EPYC).", "r²SCAN single point, 236 runs: from 6 s (16 atoms, 128 k-points) to 27 s (32 atoms, 64 k-points) on 16 vCPUs (AMD EPYC), summing to 73 min.", "r²SCAN DFPT permittivity and Born charges with their ground state (16 atoms, 96 k-points, 336-point k-mesh for the density and further k-points of its own for the field's response): 64 s on 16 vCPUs (AMD EPYC).", "phonopy, phonon spectrum and thermal properties from given force constants (16 atoms): 9 s on 4 vCPUs (AMD EPYC).", "phonopy, phonon density of states from given force constants (16 atoms): 14 s on 4 vCPUs (Intel Xeon).", "phonopy, phonon dispersion from given force constants (16 atoms): 1 s on 4 vCPUs (Intel Xeon).", "Together these used 20 vCPU-hours."]}}